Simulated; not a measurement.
{"formula": "Sc2GeTe4", "space_group": "C2/m", "property": "point defect", "of": {"defect": "F on Te's site", "site": ["Te", "4i", 0.1211, 0, 0.4554]}, "method": {"name": "HSE06 supercell at one k-point, with the atoms held where r²SCAN+rVV10 left them after a search in PBEsol, and corrected for its size", "program": "VASP 6.6.1, with our DFT code for the band gap and the permittivities, and pydefect 0.10.1 for the correction"}, "notes": ["Charges from +1 to −1 were calculated, in a supercell of 56 atoms whose images lie 11.0 Å apart. There, at one mean-value k-point, away from Γ, VASP relaxed twelve defect structures with PBEsol, and then, with r²SCAN+rVV10, the best at each charge that the defect held. A relaxation stops, often at its first step in the second functional, once it is predicted to gain under 4 meV more in the first or 8 meV in the second, and that gain is counted. One that runs out of steps may have up to 50 meV left. The size correction (after Kumagai and Oba) uses a static permittivity of 24 to 72 by axis. Of two sites it is on the one that is lowest at a charge of +1, by 0.45 eV in PBEsol. Its other charges were started only there, and on another site its levels may differ.", "Only the nearest neighbours are listed, so longer bonds may be left out.", "A shallow level's depth isn't the hybrid's own, since the model takes its mass and permittivity from the study in r²SCAN.", "The remaining notes are on the crystal's structure and ground state.", "With spin–orbit coupling a gap in r²SCAN+rVV10 is usually too narrow, so it needn't be nearer the real one than the gap without."], "caution": "Some of these results are doubtful; see the notes after them.", "structure": {"cell": {"a": 15.418, "b": 4.139, "c": 7.21, "beta": 116.27}, "sites": [["Sc", "4i", 0.2596, 0, 0.2782], ["Ge", "2a", 0, 0, 0], ["Te", "4i", 0.1211, 0, 0.4554], ["Te", "4i", 0.3653, 0, 0.0242]], "relaxed_in": "r²SCAN+rVV10", "starting_structure": "a calculated one from the Alexandria database"}, "values": {"host_band_gap_eV": 0.8, "stable_charges": [1, 0], "transition_levels": [{"charges": "+1/0", "above_valence_band_eV": 0.8, "below_conduction_band_eV": 0.0, "kind": "shallow donor"}]}, "ground_state": {"method": "r²SCAN+rVV10", "program": "our DFT code", "energy_above_hull_meV_per_atom": 52, "magnetic_order": "none"}, "notes_on_the_results": {"notes": ["VASP then ran HSE06 on two of the defect's structures and on the perfect cell, with the atoms held. Those are the states that were stable in r²SCAN or might become so, and the hybrid hasn't tested any other charge. The valence-band top is the perfect cell's highest level, moved by r²SCAN's step from its k-point to the true top, and the gap of 0.8 eV is HSE06's by our DFT code. These values leave out spin–orbit coupling, which narrows the ground state's gap by 0.12 eV.", "As the Fermi level rises through the gap, the defect's charge goes from +1 to 0. (+1/0) is shallow: no deeper state of its electron was found, and a hydrogen-like model with a calculated band mass of 0.32 free-electron masses binds it by under 0.01 eV. No negative state was found to be stable in the gap.", "Counting from the valence-band top, the study from r²SCAN+rVV10's energies, in the same gap, has (+1/0) shallow, under 0.01 eV from the conduction-band bottom by a hydrogen-like model.", "At a charge of +1, it has 2 Sc at 2.06 to 2.10 Å, where Te had 3 Sc at 2.87 to 2.93 Å and 1 Ge at 2.97 Å (of which 1 Sc is now 3.19 Å away and 1 Ge is now 3.61 Å away), and lies 1.0 Å off the site.", "In HSE06 some of the charge is in a band at a charge of 0, so that state is left out.", "At a charge of −1 the extra electrons spread widely from each of the search's usual starting structures that settled in PBEsol, whose conduction band lies too low. A DX centre isn't ruled out.", "These further numbers aren't settled. A state at a charge of 0 isn't counted, since some of the charge is in a band. If it is counted, then by HSE06's own states, at +1 and 0, (+1/0) lies 0.31 eV inside the conduction band. The energy of so spread an electron depends on the cell. At its one k-point, the perfect crystal's lowest empty level lies 0.50 eV above the conduction-band bottom, and the electron gains up to 0.08 eV by exchange with itself.", "The remaining notes are on the crystal's structure and ground state.", "In r²SCAN+rVV10, a gap as narrow as this crystal's is often half the real one, or less."], "on_the_method": {"known_error": "Twenty donors' levels were 0.13 eV from measured ones on average, but the eight deeper than 0.1 eV were 0.3 off and the worst 1.2."}}, "run_times": {"this_property": ["Our DFT code, r²SCAN single point, 2 runs (7 atoms): 8 s (48 k-points) and 14 s (200 k-points) on 4 vCPUs.", "Our DFT code, r²SCAN single point with band energies, 3 runs (7 atoms, 135 k-points): from 15 s (bands at 205 k-points) to 39 s (bands at 52 k-points) on 4 vCPUs, summing to 74 s.", "Our DFT code, HSE06 single point with band energies (7 atoms, 80 k-points, bands at 5 k-points): 1.9 min on 16 vCPUs (AMD EPYC).", "Our DFT code, r²SCAN single point with band energies (7 atoms, 108 k-points, bands at 4 k-points): 11 s on 4 vCPUs (AMD EPYC).", "Our DFT code, r²SCAN DFPT Γ-point phonons, permittivity and Born charges with their ground state (7 atoms, 135 k-points, 525-point k-mesh for the density and further k-points of its own for the field's response): 1.7 min on 16 vCPUs (Intel Xeon).", "pydefect, finite-size charge corrections, 11 runs: 2 to 3 s each on 4 vCPUs (AMD EPYC), summing to 26 s.", "Its runs, timed or not, include those on the perfect crystal, and the semilocal search for the defect's structures."]}}